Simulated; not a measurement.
{"formula": "ZnTe", "space_group": "F-43m", "property": "the elastic constants, and the bulk, shear and Young's moduli", "method": {"name": "small strains, starting from the crystal as relaxed in r²SCAN", "program": "VASP 6.6.1", "run_in": "r²SCAN", "as_run": ["VASP strained the relaxed crystal, in r²SCAN."], "in_general": "The cell is strained slightly along each independent direction, its atoms are relaxed, and the elastic constants are read from the stresses, in the ground state's own method and magnetic order. The moduli are Hill's means for a dense polycrystal at 0 K. They say how a perfect crystal gives at first, and nothing of when it yields or breaks. Our DFT code, VASP or ABINIT gives the forces and stresses, and our own scripts fit the constants to them. Outside our DFT code they also relax the atoms, and they correct VASP's stress for its cutoff."}, "notes": ["VASP strained the relaxed crystal, in r²SCAN."], "values": {"bulk_modulus_in_GPa": 50, "shear_modulus_in_GPa": 25, "Young's_modulus_in_GPa": 65}, "structure": {"cell": {"a": 6.118}, "sites": [["Zn", "4a", 0, 0, 0], ["Te", "4c", 0.25, 0.25, 0.25]], "relaxed_in": "r²SCAN", "starting_structure": "a measured one from the Crystallography Open Database"}, "notes_on_the_results": {"notes": ["Elastic constants in GPa (atoms relaxed under strains of about 1%): C₁₁ = 71.9, C₁₂ = 38.9, C₄₄ = 33.7.", "A polycrystal, by Hill's mean: bulk modulus 49.9 GPa, shear modulus 25.3 GPa, Young's modulus 64.9 GPa, Poisson's ratio 0.28."]}, "run_times": {"this_calculation": ["The learned potential PET-OMat, finite-difference Hessian to precondition DFT's relaxation, 2 runs (2 atoms): 8 s each on 4 vCPUs (AMD EPYC).", "VASP, r²SCAN relaxation in a fixed cell for the elastic constants, 2 runs (2 atoms, 7×7×7 k-mesh, 2 steps): 75 to 79 s each on 4 vCPUs (AMD EPYC).", "Together these used 11 vCPU-minutes."]}}